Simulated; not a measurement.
{"film": "amorphous Ga–Zn oxide (Ga:Zn = 1:2)", "defect": "two H in an oxygen vacancy", "method": "Plane-wave PAW DFT in VASP 6.6.1, with the potentials In_d, Ga_d_GW, Zn, O and H, at 450 eV, in a periodic amorphous cell of about 72 metal atoms, made self-consistent at the one k-point (¼, ¼, ¼). Each run begins with a rough one in PBEsol, which in a charged cell gives a BRMIX warning, as it starts from neutral atoms. Every run is a single point at a structure that r²SCAN relaxed in our DFT code, in a cell that a learned potential had quenched. A defect's structure is a minimum from a search about one site. It needn't be the lowest there, nor its charge the stable one. The cell has one defect for about 100 O, and a uniform background cancels any charge. Its O are matched to the perfect film's by the least movement, which also names any vacant site, and a distance from the defect is from the nearest of that site and its H. r²SCAN and LAK are meta-GGAs, and HSE06 is a screened hybrid. A quadrupole coupling, as NMR sees it, is C_Q = eQV_zz/h, where V_zz is the largest principal value in size of the electric field gradient at the nucleus, with the atoms at rest and no spin. η is that tensor's asymmetry, from 0 to 1, and near 1 the sign of C_Q means little. Q is 2.85783 for ²H, −25.58 for ¹⁷O, 772 for ¹¹⁵In, 107 for ⁷¹Ga and 122 for ⁶⁷Zn, in mb (Pyykkö, Mol. Phys. 116, 1328, 2018), the last good to 8%. The cores are frozen, so their polarisation is left out. The atoms described are any H, any hydroxyl's O, the nearest metal to any H on metal and, where electrons are trapped, the nearby metal or pair of metals whose spheres gain most s electrons in r²SCAN. Beside an H, those must also match the metals that hold the electrons in our DFT code. If that leaves no O or no metal, the most changed one is added, which is that within 4 Å whose 1s level the defect moves most, up or down. In, Ga and Zn count as bonded to O within 2.65, 2.35 and 2.5 Å, and to H within 2.45, 2.2 and 2.25, and H to O within 1.3.", "film's_making": "The film is modelled by 7 cubic, periodic and stoichiometric cells of 156 atoms, with no surface and no hydrogen of their own. A learned potential cooled each from a melt, at 30 K/ps from 1,900 to 700 K, at no pressure. Most compositions were cooled more slowly, but those like this one then tend to crystallise. 1 more of this film's cells was dropped for beginning to crystallise. r²SCAN relaxed the cells to zero pressure, though a cube keeps a shear stress of about 1 GPa, and aged them: it put a vacancy (neutral, and +2) or a proton at each O, or a hydride beside each metal atom, relaxed, undid that and relaxed again, and kept any form that was over 0.04 eV lower with no O–O or metal–metal bond. A wider search can still find lower ones. A sputtered or ALD film isn't made so, and its structure may differ.", "known_errors": "Against PySCF's r²SCAN with all electrons in 11 small molecules, the gradients at In, Ga and Zn were on average 10 to 12% too small with the usual potentials, and 2 to 4% with semicore ones, which free the next s and p shells. With either they were about 4% too small at O, and 3% too large at H. In four cells of amorphous InGaZnO₄, semicore potentials raised In's by 10%, Ga's by 9% and Zn's by 4%. No value here is corrected for that. In five defects' cells with the usual potentials, a cutoff of 600 eV or four k-points moved an element's in r²SCAN by under 1% on average. No larger cell was tried, and no second code has repeated a film.", "lab_check": "Against seven measured couplings of Zn, Ga and O in crystalline oxides and hydroxides, r²SCAN's median miss was 20%, which misses our bar of 15%, LAK's 20% and HSE06's 18%. r²SCAN's were 20 to 26% too small at three Ga, 43% at the one Zn, and up to 17% too large at three O. With semicore potentials, which we tried afterwards, its median miss was 18%. We found none at In or H, or in a film.", "series": "Quadrupole couplings: pairs of H in oxygen vacancies in amorphous Ga–Zn oxide (Ga:Zn = 1:2)", "cell": {"name": "cell 6, site 126", "atoms_with_no_defect": "Ga24 Zn48 O84", "side_Å": 12.54, "film's_density_g/cm³": 5.14}, "charge": "0", "hydrogen_is": "two H on metals", "metals_about_the_vacant_site_in_the_perfect_film": "GaZn3", "atoms_within_4_Å_of_the_defect_or_described_below,_by_their_numbers_in_this_cell,_xyz_in_Å": "the vacant site: 0.80 1.91 -0.58; H 155: 0.00 0.00 0.00; H 156: 0.81 2.25 -0.75; Ga 13: 2.24 2.51 -1.36; Zn 68: -0.25 -1.11 1.21; Zn 59: 1.56 -0.46 -0.47; Zn 62: -0.97 2.70 -1.53; O 101: 3.01 0.97 -0.49; Zn 63: 0.19 3.02 1.48; O 153: 0.11 3.93 -2.52; O 120: -1.46 0.92 -1.97; O 136: -1.39 3.29 0.24; O 132: 1.64 -1.88 0.98; O 116: 1.75 2.08 2.07; O 103: 2.96 4.14 -0.88; O 112: 2.59 2.14 -3.15; O 84: -0.02 -0.35 3.07; O 109: -2.96 0.53 0.74; Ga 2: -2.93 0.23 -1.06; O 111: 1.92 -0.90 -2.31; O 81: -1.83 -2.16 1.42; Zn 27: 3.52 1.69 1.29; Zn 39: 0.92 3.06 -4.01; O 105: 0.46 5.00 1.42; Zn 57: 1.83 0.28 3.08; Zn 38: 2.18 5.38 0.49; O 148: -3.06 -1.63 -1.37; Zn 25: -2.67 2.33 1.41; Zn 30: -1.03 0.25 -3.70; O 113: 0.15 -3.41 -1.79; Zn 31: -1.63 -2.69 -2.27; Ga 6: 0.96 -2.25 -3.03; Zn 52: -3.20 -0.86 2.06; Zn 43: -1.47 5.21 0.62", "about_this_form": ["The film doesn't go back once this defect is undone, so its changes include a lasting rearrangement."], "nuclei": [{"nucleus": "²H of atom 155", "is": "an H on metal", "neighbours_(and_how_many_O_each_metal_has)": "Zn at 1.66 Å (3 O), Zn at 1.69 Å (3 O); nearest O at 2.62 and 2.68 Å", "C_Q_MHz": {"r²SCAN": -0.043, "LAK": -0.045, "HSE06": -0.044}, "η": {"r²SCAN": 0.8, "LAK": 0.79, "HSE06": 0.81}}, {"nucleus": "²H of atom 156", "is": "an H on metal", "neighbours_(and_how_many_O_each_metal_has)": "Ga at 1.57 Å (3 O), Zn at 1.99 Å (3 O); nearest O at 2.54 and 2.56 Å", "C_Q_MHz": {"r²SCAN": 0.075, "LAK": 0.078, "HSE06": 0.076}, "η": {"r²SCAN": 0.17, "LAK": 0.17, "HSE06": 0.17}}, {"nucleus": "¹⁷O of atom 101", "is": "the most changed O within 4 Å", "neighbours_(and_how_many_O_each_metal_has)": "Ga at 1.93 Å (3 O), Zn at 1.94 Å (4 O), Zn at 1.99 Å (4 O), Zn at 2.04 Å (3 O)", "from_the_defect_Å": 2.41, "in_the_perfect_film": "Ga at 1.90 Å (4 O), Zn at 1.91 Å (4 O), Zn at 1.97 Å (4 O), Zn at 2.12 Å (4 O)", "moved_from_there_Å": 0.42, "in_the_perfect_film_in_r²SCAN": {"C_Q_MHz": -2.77, "η": 0.95}, "C_Q_MHz": {"r²SCAN": -2.41, "LAK": -2.32, "HSE06": -2.53}, "η": {"r²SCAN": 0.35, "LAK": 0.34, "HSE06": 0.35}}, {"nucleus": "⁶⁷Zn of atom 68", "is": "the nearest metal to an H on metal", "neighbours": "O at 1.91, 2.03 and 2.05 Å; H at 1.66 Å; nearest metal Zn at 2.55 Å", "from_the_defect_Å": 1.66, "in_the_perfect_film": "O at 1.87, 1.89, 2.07 and 2.20 Å; nearest metal Zn at 2.77 Å", "moved_from_there_Å": 0.69, "in_the_perfect_film_in_r²SCAN": {"C_Q_MHz": -40.0, "η": 0.9}, "C_Q_MHz": {"r²SCAN": -21.1, "LAK": -21.5, "HSE06": -22.1}, "η": {"r²SCAN": 0.67, "LAK": 0.67, "HSE06": 0.65}}, {"nucleus": "⁷¹Ga of atom 13", "is": "the nearest metal to an H on metal", "neighbours": "O at 1.85, 1.86 and 1.93 Å; H at 1.57 Å; nearest metal Zn at 3.02 Å", "from_the_defect_Å": 1.57, "in_the_perfect_film": "O at 1.84, 1.85, 1.87 and 1.90 Å; nearest metal Zn at 2.79 Å", "moved_from_there_Å": 0.16, "in_the_perfect_film_in_r²SCAN": {"C_Q_MHz": 17.8, "η": 0.66}, "C_Q_MHz": {"r²SCAN": 19.6, "LAK": 19.7, "HSE06": 20.1}, "η": {"r²SCAN": 0.83, "LAK": 0.83, "HSE06": 0.81}}], "other_atoms_within_4_Å": {"columns": "the atom (and its neighbours), its distance from the defect in Å, C_Q in MHz in the perfect film in r²SCAN, the same here in r²SCAN, LAK and HSE06, and η here in r²SCAN", "rows": ["Zn 59 (3 O and 1 H, was 4 O) 1.69 27.2 -19.3 -19.6 -20.0 0.04", "Zn 62 (3 O and 1 H, was 4 O) 1.99 17.4 43.0 43.8 43.6 0.18", "Zn 63 (4 O, was 5 O) 2.42 -22.0 23.1 23.5 23.6 0.88", "O 153 (GaZn2) 2.54 3.79 4.74 4.41 4.89 0.46", "O 120 (GaZn2) 2.62 4.60 5.05 4.78 5.16 0.19", "O 136 (Zn4) 2.63 -1.55 -1.32 -1.20 -1.37 0.81", "O 132 (Zn4) 2.68 3.86 3.02 2.80 3.17 0.32", "O 116 (Zn4) 2.82 -0.87 -2.03 -1.88 -2.09 0.75", "O 103 (GaZn2) 2.87 4.32 4.70 4.47 4.87 0.32", "O 112 (GaZn3) 2.99 -3.68 -3.66 -3.51 -3.81 0.45", "O 84 (GaZn3) 3.09 -2.82 -2.21 -2.14 -2.32 0.15", "O 109 (GaZn2) 3.10 4.69 4.45 4.14 4.62 0.70", "Ga 2 (4 O) 3.12 -11.2 -11.8 -11.7 -12.4 0.51", "O 111 (GaZn2) 3.13 4.84 4.75 4.36 4.98 0.31", "O 81 (Zn4) 3.17 -1.82 -2.01 -1.91 -2.07 0.34", "Zn 27 (4 O) 3.31 -13.6 -13.2 -13.4 -13.7 0.52", "Zn 39 (4 O) 3.36 22.1 25.2 25.7 25.6 0.20", "O 105 (Zn4) 3.53 2.87 3.08 2.91 3.16 0.35", "Zn 57 (4 O, was 5 O) 3.59 -22.5 -18.8 -19.1 -19.4 0.57", "Zn 38 (4 O) 3.63 -10.8 -11.3 -11.4 -11.7 0.71", "O 148 (GaZn3) 3.72 -2.33 -2.56 -2.38 -2.71 0.34", "Zn 25 (5 O) 3.81 15.4 -13.2 -13.5 -13.6 0.65", "Zn 30 (4 O) 3.84 23.5 22.3 22.8 22.7 0.24", "O 113 (GaZn2) 3.85 5.01 5.16 4.83 5.37 0.74", "Zn 31 (4 O) 3.88 -17.2 -17.1 -17.3 -17.8 0.95", "Ga 6 (4 O) 3.89 -16.0 14.7 14.8 15.2 0.87", "Zn 52 (4 O) 3.90 15.6 16.0 16.1 16.4 0.87", "Zn 43 (4 O) 3.98 -12.2 12.2 12.4 12.3 0.95"]}, "run_times": ["r²SCAN ground state, with core levels and field gradients, in VASP, 2 runs (156 to 157 atoms): 522 to 525 s each on 16 vCPUs (AMD EPYC).", "LAK ground state, with core levels and field gradients, in VASP (157 atoms): 406 s on 16 vCPUs (AMD EPYC).", "HSE06 ground state, with core levels and field gradients, in VASP (157 atoms): 2,057 s on 16 vCPUs (AMD EPYC)."]}